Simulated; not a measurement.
{"formula": "Ag2ZnSiS4", "space_group": "Pmn2_1", "property": "infrared spectrum", "method": {"name": "r²SCAN, from the harmonic vibrations at Γ and the Born charges", "program": "dft", "known_error": "In our tests of r²SCAN on 200 measured infrared and Raman lines of 41 crystals, half of the frequencies were within 1.6% and nine in ten within 7%, soft ones worst, but no intensity was compared with a measurement."}, "notes": ["By symmetry, the optical modes are 10A2, seen in Raman spectra alone; and 13A1 + 9B1 + 13B2, seen in both Raman and infrared spectra.", "Only a few kinds of bond are examined in naming a mode's motion, so it may also stretch others.", "The lines are at their harmonic, transverse frequencies. Stability away from Γ wasn't calculated. Intensities are areas, averaged over directions and for a mole of the formula as it's written. A relative one has the largest as 100, and is null where symmetry forbids the line. Brackets give the direction of the field that is absorbed. Only the main shares of the kinetic energy are given.", "The remaining notes are on the crystal's structure and ground state.", "r²SCAN puts Cu's and Ag's filled d levels too high, so such a compound's gap is typically 0.6 to 1.1 eV too narrow, and can close."], "caution": "Some of these results are doubtful; see the notes after them.", "structure": {"cell": {"a": 7.321, "b": 7.045, "c": 6.444}, "sites": [["Ag", "4b", 0.2395, 0.1662, 0], ["Zn", "2a", 0, 0.3614, 0.4809], ["Si", "2a", 0, 0.6637, 0.9849], ["S", "2a", 0, 0.3909, 0.8452], ["S", "2a", 0, 0.6522, 0.3152], ["S", "4b", 0.2387, 0.8196, 0.8904]], "relaxed_in": "r²SCAN", "starting_structure": "a calculated one from the Open Quantum Materials Database"}, "values": {"infrared_active_lines": 35, "strongest_line_cm-1": 472, "its_intensity_km_per_mol": 570, "total_intensity_km_per_mol": 2472, "highest_polar_longitudinal_frequency_cm-1": 549, "lines": [{"frequency_cm-1": 35, "symmetry": "A2", "relative_intensity": null, "raman_active": true, "kinetic_energy": "Ag 90%"}, {"frequency_cm-1": 42, "symmetry": "A1 (∥ c)", "relative_intensity": 0, "raman_active": true, "kinetic_energy": "Ag 80%"}, {"frequency_cm-1": 46, "symmetry": "B2 (∥ b)", "relative_intensity": 0, "raman_active": true, "kinetic_energy": "Ag 85%"}, {"frequency_cm-1": 47, "symmetry": "A1 (∥ c)", "relative_intensity": 0, "raman_active": true, "kinetic_energy": "Ag 85%"}, {"frequency_cm-1": 51, "symmetry": "A2", "relative_intensity": null, "raman_active": true, "kinetic_energy": "Ag 92%"}, {"frequency_cm-1": 52, "symmetry": "B1 (∥ a)", "relative_intensity": 0, "raman_active": true, "kinetic_energy": "Ag 43%, Zn 36%, S 16%"}, {"frequency_cm-1": 61, "symmetry": "B1 (∥ a)", "relative_intensity": 0, "raman_active": true, "kinetic_energy": "Ag 91%"}, {"frequency_cm-1": 65, "symmetry": "B2 (∥ b)", "relative_intensity": 0, "raman_active": true, "kinetic_energy": "Ag 84%"}, {"frequency_cm-1": 66, "symmetry": "A2", "relative_intensity": null, "raman_active": true, "kinetic_energy": "Ag 46%, Zn 34%, S 18%"}, {"frequency_cm-1": 74, "symmetry": "B1 (∥ a)", "relative_intensity": 0, "raman_active": true, "kinetic_energy": "Ag 91%"}, {"frequency_cm-1": 82, "symmetry": "A2", "relative_intensity": null, "raman_active": true, "kinetic_energy": "Ag 47%, Zn 29%, S 17%"}, {"frequency_cm-1": 96, "symmetry": "A1 (∥ c)", "relative_intensity": 0, "raman_active": true, "kinetic_energy": "Zn 50%, Ag 28%, S 17%"}, {"frequency_cm-1": 105, "symmetry": "B2 (∥ b)", "relative_intensity": 0, "raman_active": true, "kinetic_energy": "Zn 66%, S 20%"}, {"frequency_cm-1": 108, "symmetry": "A1 (∥ c)", "relative_intensity": 0, "raman_active": true, "kinetic_energy": "Zn 57%, Ag 21%"}, {"frequency_cm-1": 113, "symmetry": "B2 (∥ b)", "relative_intensity": 3, "raman_active": true, "kinetic_energy": "Ag 47%, Zn 35%, S 16%"}, {"frequency_cm-1": 153, "symmetry": "B1 (∥ a)", "relative_intensity": 26, "raman_active": true, "kinetic_energy": "S 60%, Zn 24%"}, {"frequency_cm-1": 169, "symmetry": "A2", "relative_intensity": null, "raman_active": true, "kinetic_energy": "S 88%"}, {"frequency_cm-1": 169, "symmetry": "B2 (∥ b)", "relative_intensity": 13, "raman_active": true, "kinetic_energy": "S 40%, Zn 26%, Si 23%"}, {"frequency_cm-1": 173, "symmetry": "A1 (∥ c)", "relative_intensity": 18, "raman_active": true, "kinetic_energy": "S 51%, Zn 23%"}, {"frequency_cm-1": 186, "symmetry": "A1 (∥ c)", "relative_intensity": 6, "raman_active": true, "kinetic_energy": "S 50%, Si 24%, Ag 19%"}, {"frequency_cm-1": 186, "symmetry": "A2", "relative_intensity": null, "raman_active": true, "kinetic_energy": "S 57%, Si 22%, Zn 20%"}, {"frequency_cm-1": 199, "symmetry": "B2 (∥ b)", "relative_intensity": 0, "raman_active": true, "kinetic_energy": "S 56%, Si 19%"}, {"frequency_cm-1": 223, "symmetry": "B1 (∥ a)", "relative_intensity": 0, "raman_active": true, "kinetic_energy": "S 78%"}, {"frequency_cm-1": 229, "symmetry": "B1 (∥ a)", "relative_intensity": 1, "raman_active": true, "kinetic_energy": "S 87%"}, {"frequency_cm-1": 235, "symmetry": "A2", "relative_intensity": null, "raman_active": true, "kinetic_energy": "S 87%"}, {"frequency_cm-1": 241, "symmetry": "A1 (∥ c)", "relative_intensity": 4, "raman_active": true, "kinetic_energy": "S 86%"}, {"frequency_cm-1": 244, "symmetry": "A2", "relative_intensity": null, "raman_active": true, "kinetic_energy": "S 90%"}, {"frequency_cm-1": 246, "symmetry": "B2 (∥ b)", "relative_intensity": 0, "raman_active": true, "kinetic_energy": "S 89%"}, {"frequency_cm-1": 268, "symmetry": "B1 (∥ a)", "relative_intensity": 12, "raman_active": true, "kinetic_energy": "S 89%"}, {"frequency_cm-1": 271, "symmetry": "B1 (∥ a)", "relative_intensity": 6, "raman_active": true, "kinetic_energy": "S 89%"}, {"frequency_cm-1": 288, "symmetry": "A1 (∥ c)", "relative_intensity": 12, "raman_active": true, "kinetic_energy": "S 92%"}, {"frequency_cm-1": 290, "symmetry": "A2", "relative_intensity": null, "raman_active": true, "kinetic_energy": "S 88%"}, {"frequency_cm-1": 292, "symmetry": "B2 (∥ b)", "relative_intensity": 0, "raman_active": true, "kinetic_energy": "S 91%"}, {"frequency_cm-1": 299, "symmetry": "B2 (∥ b)", "relative_intensity": 2, "raman_active": true, "kinetic_energy": "S 90%"}, {"frequency_cm-1": 305, "symmetry": "A1 (∥ c)", "relative_intensity": 2, "raman_active": true, "kinetic_energy": "S 79%, Zn 16%"}, {"frequency_cm-1": 317, "symmetry": "B2 (∥ b)", "relative_intensity": 14, "raman_active": true, "kinetic_energy": "S 80%, Zn 15%"}, {"frequency_cm-1": 318, "symmetry": "A1 (∥ c)", "relative_intensity": 1, "raman_active": true, "kinetic_energy": "S 85%"}, {"frequency_cm-1": 393, "symmetry": "A1 (∥ c)", "relative_intensity": 0, "raman_active": true, "kinetic_energy": "S 99%"}, {"frequency_cm-1": 395, "symmetry": "B2 (∥ b)", "relative_intensity": 0, "raman_active": true, "kinetic_energy": "S 99%"}, {"frequency_cm-1": 472, "symmetry": "B1 (∥ a)", "relative_intensity": 100, "raman_active": true, "kinetic_energy": "Si 63%, S 37%", "motion": "stretches Si–S"}, {"frequency_cm-1": 484, "symmetry": "A2", "relative_intensity": null, "raman_active": true, "kinetic_energy": "Si 62%, S 37%", "motion": "stretches Si–S"}, {"frequency_cm-1": 494, "symmetry": "A1 (∥ c)", "relative_intensity": 93, "raman_active": true, "kinetic_energy": "Si 60%, S 39%", "motion": "stretches Si–S"}, {"frequency_cm-1": 507, "symmetry": "B2 (∥ b)", "relative_intensity": 33, "raman_active": true, "kinetic_energy": "Si 63%, S 37%", "motion": "stretches Si–S"}, {"frequency_cm-1": 509, "symmetry": "A1 (∥ c)", "relative_intensity": 25, "raman_active": true, "kinetic_energy": "Si 62%, S 38%", "motion": "stretches Si–S"}, {"frequency_cm-1": 527, "symmetry": "B2 (∥ b)", "relative_intensity": 58, "raman_active": true, "kinetic_energy": "Si 64%, S 36%", "motion": "stretches Si–S"}]}, "ground_state": {"method": "r²SCAN", "program": "dft", "energy_above_hull_meV_per_atom": 14, "magnetic_order": "none"}, "notes_on_the_results": {"notes": ["The second strongest line, at 494 cm⁻¹, is 93% as strong as the strongest, so a small error could make them change places.", "The Born charges, as means over directions and each element's atoms, are 1.01 for Ag, 2.11 for Zn, 2.92 for Si and −1.77 for S. A line's dipole needn't follow from the mean Born charges, since their principal values run from −2.96 to −1.04 for S.", "The remaining notes are on the crystal's structure and ground state.", "The crystal lies 14 meV per atom above another structure of this formula, one from the Materials Project in space group Pc."]}, "run_times": {"this_property": ["r²SCAN DFPT Γ-point phonons, permittivity and Born charges with their ground state (16 atoms, 48 k-points, 150-point k-mesh for the density and further k-points of its own for the field's response): 2.2 min on 16 vCPUs (AMD EPYC)."]}}